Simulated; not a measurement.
{"formula": "InAl4Sb5", "space_group": "Imm2", "property": "point defect", "of": {"defect": "O on Sb's site", "site": ["Sb", "2b", 0, 0.5, 0.2244]}, "method": {"name": "r²SCAN+rVV10 supercell at one k-point, searched from several starting structures in PBEsol, corrected for its size, and set against HSE06's band edges", "program": "VASP 6.6.1, with our DFT code for the band edges and the permittivity, and pydefect 0.10.1 for the correction", "known_error": "Twenty donors' levels were 0.15 eV from measured ones on average, but the seven deeper than 0.1 eV were 0.4 off and the worst 1.4; formation energies were 0.5 eV off for Schottky and Frenkel pairs, nearly all in halides, and a like calculation of neutral oxygen vacancies was 0.8 eV off."}, "notes": ["O₂ is taken as no richer than at 1000 K and 1 bar, and all else is at 0 K.", "The remaining notes are on the crystal's structure and ground state.", "The gap in r²SCAN+rVV10 is typically 20 to 30% too narrow, by our tests.", "With spin–orbit coupling a gap in r²SCAN+rVV10 is usually too narrow, so it needn't be nearer the real one than the gap without."], "caution": "Some of these results are doubtful; see the notes after them.", "values": {"host_band_gap_eV": 1.6, "stable_charges": [1, -1], "transition_levels": [{"charges": "+1/-1", "above_valence_band_eV": 0.22, "below_conduction_band_eV": 1.38}], "formation_energy_with_fermi_level_at_valence_band_top_eV": {"+1": 2.66, "-1": 3.09, "-3": 6.4}, "formation_energy_with_fermi_level_in_mid_gap_eV": 2.29, "growth_for_these_energies": {"favours_the_defect": "most", "chemical_potentials_from_elements_at_0_K_eV": {"O": -5.57, "Sb": -0.41}, "in_equilibrium_with": ["elemental In", "solid AlSb from the Materials Project", "solid Al₂O₃ from the Materials Project"]}}, "structure": {"cell": {"a": 4.401, "b": 22.021, "c": 6.23}, "sites": [["In", "2a", 0, 0, 0], ["Al", "4d", 0, 0.2021, 0.0005], ["Al", "4d", 0, 0.3975, 0.9989], ["Sb", "2b", 0, 0.5, 0.2244], ["Sb", "4d", 0, 0.1053, 0.2564], ["Sb", "4d", 0, 0.3, 0.2548]], "relaxed_in": "r²SCAN+rVV10", "starting_structure": "a calculated one, made by putting other elements into a structure from the Materials Project or the Crystallography Open Database and relaxing it with the learned potential PET-OMat"}, "ground_state": {"method": "r²SCAN+rVV10", "program": "our DFT code", "energy_above_hull_meV_per_atom": 3, "magnetic_order": "none"}, "notes_on_the_results": {"notes": ["Charges from +1 to −3 were calculated, in a supercell of 50 atoms whose images lie 10.8 Å apart. There, at one mean-value k-point, away from Γ, VASP relaxed 19 defect structures with PBEsol, and then, with r²SCAN+rVV10, the best at each charge that the defect held. A relaxation stops, often at its first step in the second functional, once it is predicted to gain under 4 meV more in the first or 8 meV in the second, and that gain is counted. One that runs out of steps may have up to 50 meV left. The size correction (after Kumagai and Oba) uses a static permittivity of 12.3. Of three sites it is on the one that is lowest at a charge of +1, by 0.09 and 0.90 eV in PBEsol. Its other charges were started only there, and on another site its levels may differ.", "Aligned by the mean electrostatic potential, HSE06's valence-band top lies 0.18 eV below r²SCAN+rVV10's, and its conduction-band bottom 0.15 eV above r²SCAN+rVV10's, whose gap is 1.27 eV with the supercell's settings. These values leave out spin–orbit coupling, which narrows the ground state's gap by 0.18 eV. Unless it is said below, a deep level stays put while those edges move, so its depth changes by that edge's shift.", "The level (+1/−1) takes more than one electron at once (negative U), and there the charge 0 lies 0.19 eV higher by a hydrogen-like estimate.", "At a charge of +1, it has 2 Al at 1.76 Å, where Sb had 2 Al at 2.66 Å and 2 In at 2.79 Å (of which 2 In are now 3.65 to 3.74 Å away), and lies 0.8 Å off the site. At a charge of −1, it has 2 Al at 1.75 Å, where Sb had 2 Al at 2.66 Å and 2 In at 2.79 Å (of which 2 In are now 3.17 to 3.20 Å away), and lies 1.1 Å off the site, and 2 In atoms have moved 0.7 Å towards the defect's site.", "At a charge of −3 it or the atoms near it can rearrange, but the best such structure that was found misses being stable by 0.10 eV where it comes nearest: it has 2 Al at 1.72 to 1.75 Å, where Sb had 2 Al at 2.66 Å and 2 In at 2.79 Å (of which 2 In are now 3.11 to 3.23 Å away), and lies 1.4 Å off the site, and one In atom has moved 1.1 Å towards the defect's site.", "These energies put the crystal 3 meV per atom above its competing phases of other formulas, which is within the functional's error, so it is taken as level with them, which narrows the chemical potentials' range or fixes them.", "These numbers aren't settled, and are only for information. With the Fermi level at the valence-band top, the formation energy came out at 4.83 eV at a charge of −2.", "The size correction reaches 1.6 eV, so the energy at a charge of −3 is less sure. Only the nearest neighbours are listed, so longer bonds may be left out."]}, "run_times": {"this_property": ["Our DFT code, r²SCAN single point, 2 runs (10 atoms): 10 s (25 k-points) and 25 s (120 k-points) on 4 vCPUs (Intel Xeon).", "Our DFT code, r²SCAN single point with band energies, 5 runs (10 atoms): from 6 s (25 k-points, bands at 7 k-points) to 62 s (25 k-points, bands at 63 k-points) on 4 vCPUs, summing to 1.8 min.", "Our DFT code, HSE06 single point with band energies (10 atoms, 64 k-points, bands at 3 k-points): 3.0 min on 16 vCPUs (AMD EPYC).", "Our DFT code, r²SCAN DFPT Γ-point phonons, permittivity and Born charges with their ground state (10 atoms, 80 k-points, 280-point k-mesh for the density and further k-points of its own for the field's response): 2.2 min on 16 vCPUs (AMD EPYC).", "pydefect, finite-size charge corrections, 20 runs: 2 to 4 s each on 4 vCPUs, summing to 55 s.", "Its runs, timed or not, include those on the perfect crystal, and any on an element, but not those behind its hull of competing phases."]}}